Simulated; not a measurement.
{"material": "amorphous SiO₂/largely crystalline HfO₂ with an oxide layer of 50% Dy and 50% Sn", "family": "dipole layers between amorphous silica and largely crystalline hafnia", "design": {"dopant": "Sn", "codopant": "Dy", "share": 50}, "added_cations_1e14_per_cm2": {"Dy": 3.63, "Sn": 3.63}, "method": "Learned potentials made this structure. NEP89 quenched the two films, and PET-MAD relaxed them, and then, with every mass set to 25 u, melted the middle of the stack at 5000 K, held it at 3200 K for 4.5 ps, cooled it to 1400 K in 9 ps and then to 100 K, and relaxed it. r²SCAN in our DFT code at 500 eV (PAW, Γ point, dipole correction) then relaxed it for up to 12 steps, towards 0.12 eV/Å. Atoms tagged 0 stayed where the potentials put them, and those tagged 2 moved as one body. The undoped stacks' and crystalline oxides' values were calculated beforehand in our DFT code, with the same PAW files. A threshold shift is the vacuum step of a blank, which is the same stack with a layer of HfO₂, less this stack's. The learned potential is poor for open 4f shells, so it melted Y in place of Dy, and only the DFT relaxation tells the two apart. There Dy is trivalent, with its 4f electrons held in the core, so their levels are left out of the gap.", "check_against_measurements": "This method missed its check: for six elements, differences between mean shifts were 0.32 V off, where 0.25 was allowed and predicting no change gives 0.44. That supports a large change's direction, and not its size. The other quantities are unchecked. Measured with Dy alone, in other stacks: about −0.25 V from a 1 nm cap, of which an unknown share reached the interface (Van Elshocht et al., Journal of Vacuum Science and Technology B 27, 209, 2009). No measured shift was compared for Sn.", "limits": "There is no silicon channel, gate metal or fixed charge, and the layer was put at the interface by hand. The potentials have no explicit long-range electrostatics. PET-MAD's energies favour large dipoles more than r²SCAN's do, so it probably exaggerates differences between layers. The slab's free faces can set its gap. The melt's height is fixed by an assumed volume for each oxide, which the added thickness mostly repeats.", "note": "This is one small glass. Its step scatters from glass to glass by 0.6 to 1.2 V, depending on the layer, so only the mean of many is a prediction. A state's shares are as our DFT code divides it among the atoms, and another division would give other shares.", "caution": "Some of these results are doubtful; see the notes after them.", "zero_of_the_shifts": "The blank only adds HfO₂ to HfO₂, which should shift nothing, yet its vacuum step lies 0.26 ± 0.05 V from that of the stack with no layer, for an unknown cause. So the zero of these shifts is unsure by about that much, and those from the blank were mostly more negative than the measured ones. This layer's mean shift is negative from the blank and positive from the stack with no layer, so the calculation doesn't show which way it moves a threshold.", "threshold_shift_of_all_cells_V": {"mean": -0.231, "standard_error": 0.069, "cells": 121, "mean_from_the_stack_with_no_layer": 0.03}, "r2SCAN": {"vacuum_step_hafnia_less_silica_eV": -1.472, "slab_gap_eV": 3.263, "highest_filled_state_shares": {"O": 0.95, "Si": 0.0, "Hf": 0.05, "Dy": 0.0, "Sn": 0.0}, "lowest_empty_state_shares": {"O": 0.56, "Si": 0.01, "Hf": 0.07, "Dy": 0.03, "Sn": 0.34}, "threshold_shift_V": 0.698, "largest_force_left_eV_per_angstrom": 0.559, "dopants": {"Dy": {"effective_coordination_number": 5.19, "oxygen_bond_angstrom": 2.244, "share_of_its_oxygens_on_Si": 0.4, "share_of_its_oxygens_on_Hf": 0.65}, "Sn": {"effective_coordination_number": 4.63, "oxygen_bond_angstrom": 1.998, "share_of_its_oxygens_on_Si": 0.47, "share_of_its_oxygens_on_Hf": 0.53}}, "Si_O_Si_bridges": 40, "oxygens_on_one_Si": 17, "O_O_bonds": 0}, "structure_from_the_learned_potentials": {"cell_angstrom": [10.5, 10.5, 29.0], "elements": "O O O O O O Si O O O O Si O Si O O O O O O Si Si O O O Si O O Si Si O O Si O O O Si Si O O O Si O Si O Si O O O O O Si Si Si O O Si Si O Si O Si O Si O O O Si O O O Si O O O Hf O O O Hf Hf Hf O O O Hf Hf O O O O O O O O O O O Hf O O Hf O Hf O Hf O O Hf Hf O O Hf O O Hf Hf Hf O O O O O Hf Hf Hf O O O O O O Hf O O O Hf Hf O O Hf Hf O O O O O O O Dy O Dy Dy O O O O O Sn Sn Dy O O O Sn Sn", "tags": "1000110101101101010001000110101111010011010010111001100011011011001000101211222212112122121222211111122121122121211221122221211112122112111222121111111111111111111111", "positions_angstrom": [[1.882, 6.575, 12.78], [0.661, 9.747, 8.102], [6.392, 0.08, 5.837], [7.056, 6.276, 7.727], [3.752, 1.362, 11.598], [6.6, 4.597, 9.79], [3.548, 4.322, 8.348], [9.464, 7.972, 15.746], [1.014, 5.761, 5.479], [1.388, 9.684, 10.801], [5.841, 8.77, 14.88], [2.032, 4.522, 5.778], [5.295, 7.472, 9.333], [4.671, 0.09, 11.939], [0.21, 8.219, 5.984], [8.781, 2.214, 9.438], [8.786, 9.761, 6.826], [3.554, 5.424, 9.477], [6.623, 9.384, 8.251], [3.448, 2.837, 8.996], [7.683, 5.137, 8.658], [6.136, 8.81, 9.683], [4.848, 4.446, 7.379], [6.923, 8.059, 5.901], [3.56, 4.6, 5.126], [10.21, 6.433, 9.484], [5.011, 5.945, 11.484], [0.083, 6.417, 7.89], [1.501, 10.406, 9.368], [8.781, 2.547, 7.851], [9.105, 10.376, 10.334], [3.138, 7.704, 10.638], [8.386, 6.783, 16.191], [3.597, 9.66, 12.926], [0.452, 0.403, 5.723], [4.407, 7.958, 18.066], [10.4, 6.648, 6.28], [6.131, 1.59, 6.404], [0.724, 5.653, 10.526], [9.167, 8.775, 12.431], [1.228, 3.154, 5.329], [0.846, 5.517, 12.154], [7.602, 1.926, 6.963], [0.953, 1.858, 6.29], [10.019, 7.927, 10.048], [5.069, 4.354, 5.772], [8.791, 5.722, 9.67], [5.235, 9.784, 10.635], [7.393, 5.464, 12.311], [2.431, 1.623, 6.899], [10.278, 2.245, 7.344], [9.791, 1.341, 10.392], [6.214, 4.85, 11.374], [3.51, 1.493, 8.092], [5.62, 2.829, 5.452], [5.017, 1.381, 7.558], [5.921, 10.153, 15.727], [8.538, 5.214, 13.407], [8.871, 6.285, 5.794], [4.244, 6.662, 10.24], [0.756, 1.324, 9.677], [7.275, 6.494, 6.135], [7.449, 8.361, 10.5], [8.945, 8.858, 10.853], [2.263, 4.556, 7.39], [8.531, 4.134, 7.719], [5.657, 3.512, 12.097], [10.399, 9.663, 6.656], [6.222, 5.468, 5.38], [3.064, 0.186, 8.901], [6.933, 7.03, 16.882], [7.186, 9.444, 6.716], [8.187, 5.879, 14.853], [4.032, 10.231, 23.862], [9.044, 8.928, 19.004], [9.362, 6.956, 19.383], [9.268, 2.584, 21.86], [7.528, 7.791, 23.816], [7.534, 10.234, 23.865], [5.78, 3.832, 23.444], [5.855, 2.668, 19.655], [7.531, 1.174, 22.339], [5.884, 0.533, 12.888], [10.393, 3.279, 15.689], [4.03, 2.538, 23.811], [2.605, 10.336, 14.798], [4.035, 6.418, 22.338], [9.281, 0.054, 22.051], [0.642, 6.975, 20.27], [4.029, 4.982, 23.87], [0.481, 1.442, 20.03], [2.274, 2.578, 21.859], [0.535, 4.978, 23.874], [9.276, 7.832, 21.859], [5.783, 0.055, 22.047], [4.107, 1.531, 20.147], [7.663, 1.361, 20.124], [1.054, 10.015, 16.073], [2.248, 2.252, 19.549], [7.504, 6.691, 20.123], [10.046, 4.883, 19.423], [5.784, 9.083, 23.437], [5.777, 2.582, 21.856], [5.735, 7.538, 19.709], [7.53, 4.983, 23.874], [9.076, 3.236, 19.878], [9.917, 1.867, 11.897], [0.525, 2.536, 23.815], [9.278, 3.833, 23.449], [4.364, 10.346, 18.355], [5.783, 5.302, 22.054], [2.525, 0.91, 18.098], [7.531, 6.422, 22.344], [3.021, 9.477, 19.673], [1.782, 3.735, 18.393], [2.285, 9.08, 23.437], [0.535, 6.416, 22.342], [7.563, 10.355, 18.698], [4.687, 2.884, 14.653], [2.29, 7.827, 21.852], [7.524, 2.54, 23.817], [4.038, 7.789, 23.81], [9.283, 5.306, 22.062], [2.441, 7.674, 19.632], [4.031, 1.169, 22.337], [0.255, 4.47, 17.37], [1.225, 8.093, 17.971], [6.283, 9.613, 17.234], [5.935, 9.464, 19.673], [0.54, 7.786, 23.809], [5.93, 1.252, 18.261], [2.283, 5.3, 22.052], [9.282, 9.085, 23.442], [9.236, 6.112, 17.448], [7.32, 3.984, 19.891], [0.533, 10.227, 23.868], [8.684, 2.103, 16.202], [1.233, 7.729, 15.977], [1.214, 5.82, 16.261], [2.279, 0.052, 22.048], [0.53, 1.168, 22.342], [2.281, 3.832, 23.444], [9.315, 2.956, 17.924], [5.784, 7.831, 21.852], [9.405, 1.227, 14.494], [3.12, 8.203, 15.583], [7.114, 3.314, 15.916], [4.048, 6.558, 20.227], [1.921, 1.583, 14.008], [6.715, 2.298, 13.662], [1.34, 4.005, 12.652], [9.55, 9.595, 14.254], [3.477, 3.02, 12.776], [8.7, 3.603, 13.57], [4.611, 5.608, 15.698], [7.044, 0.724, 15.324], [4.332, 0.139, 16.052], [9.926, 5.808, 12.873], [0.107, 2.613, 13.635], [2.137, 8.446, 12.114], [0.498, 10.258, 18.183], [8.986, 0.475, 17.381], [1.206, 9.012, 13.857], [4.92, 3.749, 18.232], [5.005, 7.456, 16.156], [5.236, 3.859, 16.296]]}, "structure_after_r2SCAN": {"cell_angstrom": [10.5, 10.5, 29.0], "elements": "O O O O O O Si O O O O Si O Si O O O O O O Si Si O O O Si O O Si Si O O Si O O O Si Si O O O Si O Si O Si O O O O O Si Si Si O O Si Si O Si O Si O Si O O O Si O O O Si O O O Hf O O O Hf Hf Hf O O O Hf Hf O O O O O O O O O O O Hf O O Hf O Hf O Hf O O Hf Hf O O Hf O O Hf Hf Hf O O O O O Hf Hf Hf O O O O O O Hf O O O Hf Hf O O Hf Hf O O O O O O O Dy O Dy Dy O O O O O Sn Sn Dy O O O Sn Sn", "tags": "1000110101101101010001000110101111010011010010111001100011011011001000101211222212112122121222211111122121122121211221122221211112122112111222121111111111111111111111", "positions_angstrom": [[1.818, 6.562, 12.718], [0.661, 9.747, 8.102], [6.392, 0.08, 5.837], [7.056, 6.276, 7.727], [4.101, 1.293, 11.595], [6.6, 4.596, 9.758], [3.548, 4.322, 8.348], [9.688, 7.792, 15.581], [1.014, 5.761, 5.479], [1.385, 9.747, 10.786], [6.293, 8.398, 14.357], [2.032, 4.522, 5.778], [5.341, 7.412, 9.357], [4.777, -0.098, 11.971], [0.21, 8.219, 5.984], [8.737, 2.166, 9.413], [8.786, 9.761, 6.826], [3.573, 5.396, 9.502], [6.623, 9.384, 8.251], [3.448, 2.837, 8.996], [7.683, 5.137, 8.658], [6.24, 8.716, 9.663], [4.848, 4.446, 7.379], [6.923, 8.059, 5.901], [3.56, 4.6, 5.126], [10.237, 6.398, 9.469], [5.035, 5.887, 11.5], [0.083, 6.417, 7.89], [1.505, 10.417, 9.335], [8.781, 2.547, 7.851], [9.133, 10.324, 10.278], [3.16, 7.685, 10.622], [8.677, 6.597, 16.08], [3.625, 9.517, 12.784], [0.452, 0.403, 5.723], [4.769, 7.88, 17.608], [10.4, 6.648, 6.28], [6.131, 1.59, 6.404], [0.781, 5.567, 10.417], [9.212, 8.76, 12.404], [1.228, 3.154, 5.329], [0.911, 5.427, 12.033], [7.602, 1.926, 6.963], [0.953, 1.858, 6.29], [10.165, 7.876, 10.105], [5.069, 4.354, 5.772], [8.799, 5.731, 9.664], [5.444, 9.693, 10.686], [7.456, 5.396, 12.29], [2.431, 1.623, 6.899], [10.278, 2.245, 7.344], [9.788, 1.302, 10.305], [6.276, 4.831, 11.344], [3.51, 1.493, 8.092], [5.62, 2.829, 5.452], [5.017, 1.381, 7.558], [6.28, 9.956, 14.942], [8.59, 5.005, 13.364], [8.871, 6.285, 5.794], [4.268, 6.632, 10.26], [0.758, 1.341, 9.612], [7.275, 6.494, 6.135], [7.586, 8.228, 10.391], [9.031, 8.807, 10.831], [2.263, 4.556, 7.39], [8.531, 4.134, 7.719], [5.776, 3.444, 11.986], [10.399, 9.663, 6.656], [6.222, 5.468, 5.38], [3.064, 0.186, 8.901], [7.282, 6.878, 16.946], [7.186, 9.444, 6.716], [8.267, 5.718, 14.79], [4.837, 9.984, 23.305], [9.633, 8.808, 18.612], [10.176, 6.856, 18.912], [10.073, 2.337, 21.304], [8.333, 7.544, 23.26], [8.339, 9.986, 23.308], [6.584, 3.585, 22.888], [6.578, 2.366, 19.205], [8.336, 0.926, 21.783], [5.867, 0.197, 13.157], [10.64, 3.38, 15.18], [4.835, 2.291, 23.255], [2.84, 10.337, 14.622], [4.839, 6.171, 21.782], [10.086, -0.193, 21.494], [1.453, 6.59, 19.778], [4.834, 4.734, 23.313], [1.299, 1.362, 19.501], [3.079, 2.331, 21.302], [1.34, 4.731, 23.318], [10.081, 7.585, 21.302], [6.588, -0.192, 21.49], [4.822, 1.147, 19.626], [8.366, 1.074, 19.569], [1.55, 9.865, 16.0], [3.084, 2.227, 18.912], [8.299, 6.473, 19.622], [10.755, 4.649, 18.898], [6.589, 8.836, 22.88], [6.582, 2.334, 21.3], [6.526, 7.223, 19.009], [8.334, 4.736, 23.317], [9.815, 3.02, 19.361], [9.901, 1.9, 11.773], [1.33, 2.289, 23.258], [10.083, 3.586, 22.892], [4.916, 10.191, 17.804], [6.588, 5.055, 21.498], [3.307, 0.954, 17.459], [8.336, 6.174, 21.788], [3.163, 9.397, 18.933], [2.459, 3.609, 17.668], [3.09, 8.833, 22.88], [1.34, 6.168, 21.785], [8.075, 10.101, 18.094], [4.813, 2.806, 14.498], [3.095, 7.58, 21.296], [8.329, 2.293, 23.26], [4.843, 7.542, 23.253], [10.088, 5.059, 21.505], [3.122, 7.486, 19.084], [4.836, 0.922, 21.78], [0.82, 4.329, 16.862], [1.481, 7.736, 17.63], [6.668, 9.467, 16.552], [6.485, 9.163, 19.059], [1.345, 7.539, 23.252], [6.559, 1.062, 17.714], [3.088, 5.053, 21.495], [10.087, 8.838, 22.885], [9.674, 5.825, 17.115], [8.014, 3.71, 19.201], [1.338, 9.98, 23.311], [9.072, 2.008, 15.813], [1.526, 7.621, 15.565], [1.625, 5.709, 15.704], [3.084, -0.195, 21.492], [1.335, 0.921, 21.785], [3.086, 3.585, 22.888], [10.083, 2.601, 17.456], [6.589, 7.584, 21.296], [10.076, 1.066, 14.353], [3.435, 8.037, 15.193], [7.253, 3.003, 15.752], [4.814, 6.38, 19.649], [2.233, 1.588, 13.759], [6.755, 2.22, 13.541], [1.543, 3.942, 12.387], [9.462, 9.54, 14.29], [3.642, 3.034, 12.62], [8.67, 3.385, 13.531], [4.988, 5.447, 15.639], [7.614, 0.444, 14.743], [4.748, -0.07, 15.528], [9.986, 5.52, 12.769], [0.402, 2.524, 13.349], [2.052, 8.418, 12.024], [1.08, 10.068, 18.029], [9.406, 0.238, 16.776], [1.266, 9.007, 13.788], [5.17, 3.398, 18.127], [5.31, 7.362, 15.728], [5.411, 3.644, 16.183]]}, "notes_on_the_results": {"known_limit": "Where our DFT code holds a lanthanide's 4f shell in the core, it uses pslibrary's PAW files with an added f projector. That projector was set by agreement with VASP, so a repeat in VASP isn't wholly independent. "}, "run_times": ["melt and quench of 2 cells with the learned potential PET-MAD, 64 runs (166 atoms): 2,540 to 7,335 s each on 4 vCPUs (AMD EPYC, Intel Xeon).", "r²SCAN relaxation in our DFT code, 127 runs (166 atoms): 110 to 2,167 s each on 16 vCPUs (AMD EPYC, Intel Xeon).", "HSE06 single point in our DFT code, 3 runs (166 atoms): 571 to 743 s each on 16 vCPUs (AMD EPYC)."]}